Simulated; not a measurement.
{"formula": "EuIr2Ge2", "space_group": "I4/mmm", "property": "magnetic ordering temperature, exchange couplings and magnons", "method": {"name": "r²SCAN+U (U = 5.4 eV on Eu) linear response, with a classical Monte Carlo", "program": "The DFT code and UppASD 6.0.2"}, "notes": ["These values belong to the calculated collinear order, which may well not be the real one, and another order would have others.", "The spins are turned slightly, with all the electrons free to relax, and the energy is mapped on E = −Σ J e·e over pairs of unit vectors, so a positive J favours parallel spins.", "The Curie–Weiss temperature is much rougher than an ordering temperature, and can have the wrong sign where couplings compete.", "A coupling's neighbours are the number of such pairs that an atom of its first site has, on average.", "The values leave out spin–orbit coupling.", "The remaining notes are on the crystal's structure and ground state.", "r²SCAN puts Eu's filled 4f levels too high, which narrows the gap of a compound of divalent Eu or closes it, and its volume can be 5% too small.", "r²SCAN can choose the wrong magnetic order in a metal."], "caution": "Some of these results are doubtful; see the notes after them.", "values": {"curie_temperature_K": 13, "mean_field_temperature_K": 14, "curie_weiss_temperature_K": 14, "model_keeps_the_order": true, "magnon_bandwidth_meV": 1.8, "mean_spins_with_what_they_induce_μB": {"Eu": 7.06}, "chief_couplings": [{"pair": "Eu–Eu", "distance_Å": 4.17, "neighbours": 4, "J_meV": 0.03}, {"pair": "Eu–Eu", "distance_Å": 5.9, "neighbours": 4, "J_meV": 0.33}, {"pair": "Eu–Eu", "distance_Å": 6.03, "neighbours": 8, "J_meV": 0.1}, {"pair": "Eu–Eu", "distance_Å": 8.35, "neighbours": 4, "J_meV": -0.15}, {"pair": "Eu–Eu", "distance_Å": 8.44, "neighbours": 16, "J_meV": -0.09}, {"pair": "Eu–Eu", "distance_Å": 10.52, "neighbours": 2, "J_meV": 0.16}, {"pair": "Eu–Eu", "distance_Å": 11.87, "neighbours": 16, "J_meV": 0.06}]}, "structure": {"cell": {"a": 4.175, "c": 10.524}, "sites": [["Eu", "2a", 0, 0, 0], ["Ir", "4d", 0, 0.5, 0.25], ["Ge", "4e", 0, 0, 0.3735]], "relaxed_in": "r²SCAN", "starting_structure": "a calculated one from the Materials Project"}, "ground_state": {"method": "r²SCAN", "program": "dft", "energy_above_hull_meV_per_atom": 0, "magnetic_order": "ferromagnetic", "kind_of_order_is_decided_in_this_method": false}, "notes_on_the_results": {"notes": ["Europium's couplings are weak, so they can be sensitive to the PAW data, to the U, and to the orbitals on which that acts, which here are orthogonalised pseudo-atomic ones.", "In this calculation it is a metal.", "All of one atom's couplings add up to: Eu +3.72 meV. The model fades them out between 12 and 24 Å, and each sum is of the faded ones, though the chief couplings are given whole. Couplings that aren't listed change these sums markedly.", "In the model this order is stable against every small turn, so no spiral, canting or other order lies lower.", "Couplings that oppose this order cancel 42% of those that favour it. The Monte Carlo's figure is sensitive to errors in that share.", "The magnons are from linear spin-wave theory without anisotropy, and the stiffness D of ħω = Dq² is 19 meV Å², the geometric mean of three principal values that run from 14 to 37. That is an exchange stiffness A of 0.59 pJ/m. But the long waves depend too much on distant couplings for that to be given as a value. The higher magnons would be broadened by the electrons' spin flips.", "The response is on a k-mesh of 1,125 points, with a smearing of 0.1 eV.", "A metal's distant couplings converge slowly. In our test on 142 metals of up to 16 atoms, by the force theorem, a k-mesh 1.5 times as fine, with the couplings faded out by 36 Å, changed the mean-field temperature by a median 1%. It changed those stiffnesses and magnon speeds that we would give as values by a median 3%, and one in ten by over 14%, and it reversed the order's stability against small turns in 9 of the metals.", "The remaining notes are on the crystal's structure and ground state.", "Learned potentials relaxed some other structures of this formula and put them higher, and DFT didn't calculate them, so one may still be lower.", "The magnetic order is undecided, since the lowest states are too close to rank with confidence.", "Spin–orbit coupling takes the ground state's density of states at the Fermi level from 0.47 to 0.59 per eV per atom."]}, "run_times": {"this_property": ["r²SCAN+U single point (5 atoms, 147 k-points, spin-polarised, light settings): 8 s on 4 vCPUs (AMD EPYC).", "r²SCAN+U single point with exchange couplings (5 atoms, 1,125 k-points, spin-polarised): 12 min on 8 vCPUs (Intel Xeon).", "UppASD, classical Heisenberg Monte Carlo temperature scan with the model's ground state and spin waves (1 spin and 316 couplings per cell, supercells of some thousands of spins): 4.3 min on 2 vCPUs (AMD EPYC).", "Together these used 1.7 vCPU-hours."]}}